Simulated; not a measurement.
{"formula": "MoSeS", "space_group": "P6_3mc", "property": "effective masses", "method": {"name": "r²SCAN+rVV10 without spin–orbit coupling or phonons, as the bare bands' conductivity masses, averaged over each edge's carriers at 300 K", "program": "The DFT code and BoltzTraP2 26.3.1", "known_error": "In our tests against HSE06 with spin–orbit coupling, r²SCAN's mean masses were 8% off for the electrons of 12 semiconductors and 13% off for the holes of nine, which were mostly too light."}, "notes": ["A carrier's mass is the harmonic mean over directions.", "The distance to the next band is the least at one k-point, among the states within 0.1 eV of the edge.", "Coordinates of k are in the reciprocal axes of the conventional cell."], "caution": "The crystal's structure or ground state is in some doubt; see the notes after the results.", "values": {"electron_mass_mₑ": 0.64, "electron_masses_by_direction_mₑ": {"in the ab plane": 0.67, "along c": 0.59}, "electron_density_of_states_mass_mₑ": 2.1, "effective_density_of_conduction_states_at_300_K_per_cm3": 7.5e+19, "conduction_bottom_at": "near k = (0.18, 0.18, 0)", "distance_to_the_next_conduction_band_eV": 0.49, "hole_mass_mₑ": 0.83, "hole_masses_by_direction_mₑ": {"in the ab plane": 0.75, "along c": 1.1}, "hole_density_of_states_mass_mₑ": 0.84, "effective_density_of_valence_states_at_300_K_per_cm3": 1.9e+19, "valence_top_at": "Γ", "distance_to_the_next_valence_band_eV": 0.33}, "structure": {"cell": {"a": 3.238, "c": 12.733}, "sites": [["Mo", "2b", "1/3", "2/3", 0], ["Se", "2b", "1/3", "2/3", 0.367], ["S", "2b", "1/3", "2/3", 0.6195]], "relaxed_in": "r²SCAN+rVV10", "starting_structure": "a calculated one from the Open Quantum Materials Database"}, "ground_state": {"method": "r²SCAN+rVV10", "program": "dft", "energy_above_hull_meV_per_atom": 6, "magnetic_order": "none"}, "notes_on_the_results": {"notes": ["The remaining notes are on the crystal's structure and ground state.", "At its size, the gap in r²SCAN+rVV10 is typically 20 to 40% too narrow, by our tests, and can be under half the real one."]}, "run_times": {"this_property": ["r²SCAN+rVV10 single point with band energies, 2 runs (6 atoms, 300 k-points): 9 s (bands at 29 k-points) and 10 s (bands at 63 k-points) on 4 vCPUs (AMD EPYC).", "r²SCAN+rVV10 single point with band energies, 4 runs (6 atoms, 300 k-points): from 7 s (bands at 230 k-points) to 8 s (bands at 320 k-points) on 16 vCPUs (AMD EPYC), summing to 30 s.", "BoltzTraP2, band interpolation and Boltzmann transport (6 atoms, 4 bands, 500 irreducible k-points): 51 s on 4 vCPUs (AMD EPYC).", "Together these used 13 vCPU-minutes."]}}